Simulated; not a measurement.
{"formula": "Sc6InS4", "space_group": "Cmcm", "property": "surface energy and work function", "of": {"face": "(0 0 1)", "terminations": ["Sc, with S at 0.76 Å beneath it as cut", "S, with Sc at 0.84 Å beneath it as cut"]}, "method": {"name": "r²SCAN on a slab", "program": "dft", "known_error": "In our r²SCAN tests, work functions were 0.2 eV too low on average and up to 0.7 (37 faces of 16 crystals), and five elements' mean surface energies within 21% of measurement; compounds' are untested."}, "notes": ["The surface stress is rough: in our test on one face of a metal, it went from 0.8 to 1.9 N/m with the mesh and the thickness.", "The cut breaks 22.0 Sc–S (2.55 to 2.62 Å) and 8.8 Sc–Sc (3.55 Å) bonds per nm², for the two new faces together.", "The slab's two sides differ, so its energy and stress are their means, and any pair of numbers is in the order of the terminations.", "The slab is bare and stoichiometric. A learned potential (PET-OMat) chose its cut and starting positions, from which r²SCAN relaxed it, with its middle held. A reconstruction may have been missed, and no other thickness was tried."], "values": {"mean_surface_energy_J_per_m2": 1.22, "work_function_eV": [3.11, 4.5], "mean_tensile_surface_stress_averaged_over_directions_N_per_m": 0.5, "outer_atoms_move_out_from_slab_middle_A": [{"Sc": -0.21}, {"S": -0.11}]}, "structure": {"cell": {"a": 3.685, "b": 12.318, "c": 18.866}, "sites": [["Sc", "4a", 0, 0, 0], ["Sc", "4c", 0, 0.1438, 0.25], ["Sc", "8f", 0, 0.2731, 0.5849], ["Sc", "8f", 0, 0.4599, 0.1586], ["In", "4c", 0, 0.8305, 0.25], ["S", "8f", 0, 0.0915, 0.1214], ["S", "8f", 0, 0.3617, 0.0403]], "relaxed_in": "r²SCAN", "starting_structure": "a guess, made by putting other elements into another crystal's structure, and relaxing or resizing it with learned potentials", "slab": {"atoms": 22, "thickness_A": 18.9, "surface_cell": {"a": 3.69, "b": 6.43, "gamma": 73.3}}}, "ground_state": {"method": "r²SCAN", "program": "dft", "energy_above_hull_meV_per_atom": 0, "magnetic_order": "none"}, "notes_on_the_results": {"notes": ["Another cut of this face gives 1.14 J/m²."]}, "run_times": {"this_property": ["The learned potential PET-OMat, first guess at the structure, which DFT may not use (22 atoms): 8 s on 4 vCPUs (AMD EPYC).", "The learned potential PET-OMat, screening and relaxations of candidate slabs, 4 runs: from 10 s (at most 112 atoms) to 6.3 min (at most 112 atoms, 13 faces) on 16 vCPUs (AMD EPYC), summing to 9.3 min.", "r²SCAN relaxation in a fixed cell, 4 runs (cell with vacuum): from 56 s (44 atoms, 30 k-points, 5 steps) to 2.3 min (88 atoms, 10 k-points, 5 steps) on 16 vCPUs (AMD EPYC), summing to 6.6 min.", "r²SCAN single point, 8 runs: from 48 s (22 atoms, 504 k-points) to 2.1 min (44 atoms, 288 k-points) on 16 vCPUs (AMD EPYC), summing to 12 min.", "Together these used 7.4 vCPU-hours.", "These runs were for 4 cuts of its faces together."]}}